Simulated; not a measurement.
{"fragment": "MoBr4", "formula": "MoBr4", "covered_by": "Si*, 21 in the cell, or 16.9 a nm²", "face": "tetragonal MoSi₂(112)", "about": "Part of a network of reactions for the thermal atomic layer deposition of MoSi2 on itself. The slab was cut from the crystal at rev-vdW-DF2's lattice (a = 3.215, c = 7.867 Å), and is 8.3 Å thick, with its lowest 57% of atoms held and Si outermost. In rev-vdW-DF2 it had the lowest surface energy of 19 endings of 9 low-index faces that aren't polar, each in its smallest cell, at chemical potentials midway between those of the film's equilibria with its two neighbouring solids. In rev-vdW-DF2's tests of this slab with Cl, CO and an adatom, a finer k-mesh than the energies' moved an energy of adsorption by up to 0.02 eV (1.8%), a wider cell (where the site was the same) by 0.03 eV (2.3%), and more held layers by 0.09 eV (7.4%), where the percentages are of those energies' mean size. Its outer atoms shift off their symmetric places, in patterns that lie within 0.02 eV a cell of one another. The film is taken to be this form of the crystal, though it may grow in another, or be amorphous.", "method": "Plane-wave PAW DFT in our DFT code. rev-vdW-DF2 made the structures and vibrations, from starts that learned potentials proposed, and r²SCAN+rVV10, optB88-vdW and RPBE are single points on those structures. optB88-vdW is close kin to rev-vdW-DF2, so their agreement shows little. RPBE has no dispersion, so it binds large fragments too weakly, to the slab and to each other. A star marks what is adsorbed. Energies are electronic, with no zero-point energy unless they say so. PET-MAD ran with D3 dispersion. The slab is Mo24Si60, with its lowest 48 atoms held, in a cell of 1.24 nm² by 27.5 Å, with a dipole correction. Its k-mesh is 2×2 shifted for structures and 3×3 for energies, which are extrapolated from a Gaussian smearing of 0.2 eV. Each energy had a search for lower electronic states. rev-vdW-DF2's also tested for a magnet, and the other methods have spin only where it found one. In a bond or a structure the slab's atoms are marked (s) and the layer's (l), and z is from the slab's highest atom under the layer alone. Atoms count as bonded within 1.22 times the sum of their covalent radii plus 0.1 Å, and hollows of different stacking aren't told apart. Wavenumbers are with the slab held still, so by the reduced mass the stretch of a bond to one of its atoms is too low, by up to about half where that atom is much the lighter. The layer is held still too, so the stretch of a heavy atom's bond to one of its light atoms can be several times too low. The layer serves as the surface. Its atoms stay near their places in the lowest arrangement found in which all touch the slab, and none of the slab's moves by over about 1.8 Å. Each energy is taken against that layer alone. Whatever the equation names is added to the whole layer. Whether such a layer would form, or last at a process's temperature, isn't tested here.", "the_layer_alone_in_rev-vdW-DF2": {"copies_by_their_bonds": {"Si to 1 Si": 10, "Si to 1 Mo and 2 Si": 5, "Si to 1 Mo and 3 Si": 2, "no bond to the slab": 2, "Si to 1 Mo and 1 Si": 1, "Si to 1 Mo and 4 Si": 1}, "contacts_of_bonding_length_between_copies": {"Si–Si": 33}, "it_rebuilds_the_face": "It moves atoms of the slab by up to about 1.6 Å."}, "known_errors": ["Against 9 binding energies of H, O and small molecules on Ru, Rh and Ir, derived from measurements, the mean absolute error was 0.33 eV (29% of the mean size) in rev-vdW-DF2, 0.49 (43%) in r²SCAN+rVV10, 0.33 (29%) in optB88-vdW and 0.29 (25%) in RPBE. In rev-vdW-DF2, all of them were too strong. RPBE's error is mostly that of NH₃ and two alkanes, which it binds too weakly or not at all. In rev-vdW-DF2, 7 differences between them of over 0.2 eV (0.61 on average) were 25% off, and 100% had the right sign. So rev-vdW-DF2 missed our pass mark (0.2 eV and 25%, with differences under 50% off and 85% right in sign). Trends between faces are barely tested. No measured case had a halogen, a precursor or a large ligand, or was on Mo or a compound.", "In all 26 whole reactions that were checked against tabulated enthalpies (of metal halides, carbonyls and RuO₄), all four methods put the way from the gaseous precursor to the film too far uphill, by a mean 1.6 to 1.9 eV a molecule (47% to 57% of the mean size). Their spread doesn't show this error, and how it's shared among the steps is unknown.", "That check is of clean faces. Among spectators only two values were checked, water's binding among O on Ru and CO's barrier to burning among O on Rh (with 0.44 of a layer, against the measured 0.5), and the mean absolute error was 0.18 eV (20% of the mean size) in rev-vdW-DF2, 0.33 (37%) in r²SCAN+rVV10, 0.18 (21%) in optB88-vdW and 0.27 (30%) in RPBE. These are too few for a pass.", "A lower arrangement may exist. A fragment that is no step's reactant has seldom had such a start.", "Of 161 random states and tops on covered faces, a search twice as long from another seed found one lower by over 0.1 eV for 29 (18%), by 1.12 eV at most, and only a higher one for 25. It found one for 1 of the 2 that had none.", "In 14 random cases with no spin in the narrower cells, VASP's r²SCAN+rVV10 gave the saddles' heights over their two ends within 0.008 eV of this program's on average (1.0% of their mean size), and 0.04 eV at worst."], "search": "The learned potential PET-MAD relaxed 112 starts, and then 96 changes to the lowest. The starts brought the free molecule down onto the layer, and as that could bond its centre to the surface, 72 more were docked. Another learned potential relaxed the lowest again, with more starts. DFT relaxed 4 of the proposed structures.", "reaction": "MoBr4(g) → MoBr4*", "its_energy_eV": {"covered": {"rev-vdW-DF2": -3.13, "r²SCAN+rVV10": -3.18, "optB88-vdW": -3.12, "RPBE": -1.12, "range": "2.06 eV, 78% of their mean size (0.06 eV without RPBE)", "signs": "agree"}}, "in_rev-vdW-DF2": {"bonded": "Mo to 3 Si; Br to 1 Si (×2)", "bonds_to_the_slab_Å": {"Mo1–Si(l)": [2.48, 2.49, 2.64], "Br2–Si(l)": [2.53], "Br3–Si(l)": [2.45]}, "own_bonds_Å": {"Mo1–Br2": 2.69, "Mo1–Br3": 2.74, "Mo1–Br4": 2.54, "Mo1–Br5": 2.51}, "bader_charge_e": -1.04, "bader_charges_e": {"Mo1": 0.86, "Br2": -0.47, "Br3": -0.52, "Br4": -0.47, "Br5": -0.45}, "work_function_eV": {"the_layer_alone": 4.59, "with_it": 5.06}, "moment_of_the_cell_μB": 0.47, "structure_Å": "Mo1 0.00 0.00 3.32; Br2 0.63 2.45 4.22; Br3 -0.48 -2.70 3.32; Br4 -2.39 0.50 4.01; Br5 1.63 -0.80 5.05; Si(l) -0.28 2.03 1.90; Si(l) -1.05 -0.21 0.91; Si(l) 2.03 0.13 1.90; Si(l) -2.52 -3.08 2.02"}, "notes": ["So that value says nothing of the layer's effect, and isn't given."], "doubts": ["Some of these results are doubtful; see the notes after them."], "notes_on_the_results": {"doubts": ["MoBr4* moves distant atoms of the slab or the layer by up to 0.58 Å, so its energy may include a change of the face itself.", "In rev-vdW-DF2 1 of 4 starts of MoBr4* didn't stay as they were. The lowest of those became MoBr3* + Br*, 0.09 eV above the given state, which may be short-lived."]}, "run_times": ["a search for a fragment's layers with the learned potential PET-MAD (113 atoms): 2,237 s on 16 vCPUs (AMD EPYC).", "anneals by molecular dynamics, and relaxations with a learned potential, and not DFT (105 atoms): 147 s on one shared H100.", "relaxations with a learned potential, and not DFT, 2 runs (105 to 110 atoms): 1 to 18 s each on one shared H100.", "rev-vdW-DF2 relaxation of a slab in our DFT code, 9 runs (105 to 110 atoms): 83 to 730 s each on 16 vCPUs (AMD EPYC, Intel Xeon).", "rev-vdW-DF2 single point on a slab in our DFT code, with a search for lower electronic states, 5 runs (105 atoms): 18 to 703 s each on 16 vCPUs (AMD EPYC, Intel Xeon).", "a search for a fragment's poses with the learned potential PET-MAD (110 atoms): 943 s on 16 vCPUs (Intel Xeon).", "r²SCAN+rVV10 single point on a slab in our DFT code, with a search for lower electronic states, 2 runs (105 atoms): 185 to 304 s each on 16 vCPUs (Intel Xeon).", "optB88-vdW single point on a slab in our DFT code, with a search for lower electronic states, 2 runs (105 atoms): 33 to 37 s each on 16 vCPUs (AMD EPYC).", "RPBE single point on a slab in our DFT code, with a search for lower electronic states, 2 runs (105 atoms): 37 to 45 s each on 16 vCPUs (AMD EPYC, Intel Xeon).", "rev-vdW-DF2 single point on a slab in our DFT code, with a search for lower electronic states (110 atoms): 329 s on 32 vCPUs (AMD EPYC).", "rev-vdW-DF2 force constants of an adsorbate by finite differences in our DFT code (110 atoms): 733 s on 16 vCPUs (AMD EPYC).", "r²SCAN+rVV10 single point on a slab in our DFT code, with a search for lower electronic states (110 atoms): 251 s on 32 vCPUs (AMD EPYC).", "optB88-vdW single point on a slab in our DFT code, with a search for lower electronic states (110 atoms): 164 s on 32 vCPUs (AMD EPYC).", "RPBE single point on a slab in our DFT code, with a search for lower electronic states (110 atoms): 144 s on 32 vCPUs (AMD EPYC)."]}